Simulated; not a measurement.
{"formula": "CoMnO4", "space_group": "P-1", "property": "refractive index and optical absorption", "method": {"name": "r²SCAN+U by independent particles, moved to HSE06's gap, without excitons, local fields, phonons or spin–orbit coupling", "program": "dft", "known_error": "We have no test on magnets, and in our tests on 54 other crystals with direct gaps over 1.2 eV, it missed the refractive index measured below the gap by 3% on average."}, "notes": ["HSE06 can hold up moments and open a false gap in a compound that is really a metal, as many with one d electron or a mixed valence are.", "The onsets share the error of HSE06's gap. In our tests on 44 magnetic insulators of 3d metals, HSE06 missed the measured gap, mostly an edge of absorption, by 0.7 eV on average, and was usually too wide.", "The remaining notes are on the crystal's structure and ground state.", "In our tests on oxides, the gap in r²SCAN with a U missed measured ones by 0.5 eV on average, and was about as often too wide as too narrow.", "r²SCAN+U can choose the wrong magnetic order, or give one to a crystal that really has none.", "With a U, an order of the d orbitals can distort a crystal far more than it really does."], "caution": "Some of these results are doubtful; see the notes after them.", "structure": {"cell": {"a": 2.861, "b": 4.279, "c": 4.375, "alpha": 89.84, "beta": 89.17, "gamma": 89.18}, "sites": [["Co", "1a", 0, 0, 0], ["Mn", "1h", 0.5, 0.5, 0.5], ["O", "2i", 0.0005, 0.2922, 0.6867], ["O", "2i", 0.4928, 0.797, 0.8189]], "relaxed_in": "r²SCAN+U (U = 2.3 eV on Co and 1.7 eV on Mn)", "starting_structure": "a calculated one from the Materials Project"}, "values": {"refractive_index_at_long_wavelengths": 3.19, "electronic_permittivity": 10.2, "refractive_index_at_589_nm": 4.04, "refractive_index_at_589_nm_by_polarisation": {"at 51° from c": 3.41, "at 43° from c": 4.1, "at 34° from b": 4.55}, "birefringence_at_long_wavelengths": 0.568, "birefringence_at_589_nm": 1.132, "abbe_number": null, "onset_of_direct_absorption_at_1_per_μm_eV": 1.89, "onset_above_band_gap_eV": 0.4, "onset_of_direct_absorption_at_10_per_μm_eV": 1.95, "direct_absorption_at_589_nm_per_μm": 21, "efficiency_of_an_ideal_solar_cell_0.5_μm_thick_by_direct_absorption_percent": 19.3}, "ground_state": {"method": "r²SCAN+U", "program": "dft", "energy_above_hull_meV_per_atom": 96, "magnetic_order": "antiferromagnetic"}, "notes_on_the_results": {"notes": ["Every transition is moved up by 1.00 eV, which makes the least direct gap 1.49 eV, as in HSE06. That is also its band gap.", "The transition across r²SCAN+U's least direct gap is forbidden or nearly so: its Kane energy 2|p|²/m is under 0.01 eV. No transition at that point up to 3.0 eV higher has a mean Kane energy of 1 eV.", "Direct absorption that is under 1 per μm, but can still matter in a thick piece, begins at the least direct gap of 1.49 eV.", "The polarisations' onsets lie close together: their spread, from where one reaches 1 per μm to where all do, is 0.04 eV.", "Up to 8 eV, the mean ε₂, smoothed by 0.1 eV, has peaks of 11 at 2.3 eV and 12 at 5.1 eV.", "Light of 589 nm lies above the direct gap, so the index there is the real part of a complex one, which we haven't tested and which can change fast with the wavelength. The mean index doesn't rise from 656 nm to 486, where it is 4.35 and 3.34, so it has no Abbe number.", "Sunlight (AM1.5G) offers 29.3 mA/cm² above the band gap of 1.49 eV, of which a film 500 nm thick on a mirror, with no reflection at its front, absorbs 17.8. With only the radiative loss of a perfect absorber with that gap, a film's efficiency would be 19.3%. That is as uncertain as the absorption near the edge.", "The shift exceeds the gap that it corrects, so the strength of the absorption near the edge is uncertain. Where that absorption is strong, the index is uncertain too, even at long wavelengths. In a magnet one shift for all transitions is crude, and those within an ion's own shell, which colour many such crystals, are missing.", "The remaining notes are on the crystal's structure and ground state.", "The crystal's relaxation began in space group Imma with 12 atoms in the primitive cell, and didn't keep that symmetry.", "The pattern of the opposed spins is in doubt, since the order that was lowest in rougher runs seems to lack a change of structure by which the ground state gained."]}, "run_times": {"this_property": ["HSE06 single point with band energies (12 atoms, 64 k-points, bands at 2 k-points, spin-polarised): 20 s on 16 vCPUs (Intel Xeon).", "r²SCAN+U single point with independent-particle optics (12 atoms, 378 k-points, 104 bands, k·p interpolation between the k-points, spin-polarised): 1.7 min on 16 vCPUs (Intel Xeon).", "r²SCAN+U single point with independent-particle optics (12 atoms, 378 k-points, 1 k-point for the optics, 34 empty bands, spin-polarised): 37 s on 16 vCPUs (Intel Xeon).", "Together these used 42 vCPU-minutes."]}}